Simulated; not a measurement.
{"formula": "Cs3K3MnBr8", "space_group": "R-3m", "property": "magnetic ordering temperature, exchange couplings and magnons", "method": {"name": "r²SCAN+U+rVV10 (U = 1.7 eV on Mn) fit to collinear orders' energies, with a classical Monte Carlo", "program": "The DFT code and UppASD 6.0.2", "known_error": "On oxides and fluorides with a U it was mostly too low, and came within a quarter of the measured ordering temperature for 7 of 9 in our first test but only 1 of 11 in a second, where it gave 0.1 to 2 times the measured one, and it was far too high for a ferromagnetic iodide."}, "notes": ["These values belong to the calculated collinear order, which may well not be the real one, and another order would have others.", "The couplings are from the energies of collinear orders, with the relaxed crystal held. 6 runs were made, in cells of up to 30 atoms. The k-meshes have 8 to 16 points.", "The model leaves out anisotropy, which can hold a collinear order against a small gain.", "The Curie–Weiss temperature is much rougher than an ordering temperature, and can have the wrong sign where couplings compete.", "A coupling's neighbours are the number of such pairs that an atom of its first site has, on average.", "With the same couplings, quantum spins S would have mean-field and Curie–Weiss temperatures (S + 1)/S times as large as these classical ones.", "With a U the couplings and magnons may still be too strong. Classical spins order too low, which can hide that in the temperature.", "The remaining notes are on the crystal's structure and ground state.", "In our tests on five chlorides and bromides, the gap in r²SCAN with a U was up to 1.5 eV too narrow.", "r²SCAN+U+rVV10 can choose the wrong magnetic order, or give one to a crystal that really has none."], "caution": "Some of these results are doubtful; see the notes after them.", "values": {"curie_temperature_K": null, "mean_field_temperature_K": null, "curie_weiss_temperature_K": -0.44, "model_keeps_the_order": false, "magnon_bandwidth_meV": null, "mean_spins_with_what_they_induce_μB": {"Mn": 5.0}, "chief_couplings": [{"pair": "Mn–Mn", "distance_Å": 9.28, "neighbours": 6, "J_meV": -0.02}, {"pair": "Mn–Mn", "distance_Å": 9.82, "neighbours": 6, "J_meV": 0.0}]}, "structure": {"cell": {"a": 9.282, "c": 24.694}, "sites": [["Cs", "9d", 0.5, 0, 0.5], ["K", "9e", 0.5, 0, 0], ["Mn", "3a", 0, 0, 0], ["Br", "6c", 0, 0, 0.26], ["Br", "18h", 0.1411, 0.8589, 0.0632]], "relaxed_in": "r²SCAN+U+rVV10 (U = 1.7 eV on Mn)", "starting_structure": "a calculated one from the Alexandria database"}, "ground_state": {"method": "r²SCAN+U+rVV10", "program": "dft", "energy_above_hull_meV_per_atom": 61, "magnetic_order": "ferromagnetic", "kind_of_order_is_decided_in_this_method": false}, "notes_on_the_results": {"notes": ["They are fitted to E = −Σ J e·e over pairs of unit vectors, so a positive J favours parallel spins. There are 2 couplings, out to 9.8 Å, which take in those of longer bonds. The fit misses the energies by 0.00 meV per spin, where those energies span 0.08 meV per spin. One of the orders lies 0.08 meV per spin below the calculated order.", "All of one atom's couplings add up to: Mn −0.11 meV.", "Cooled in UppASD, the model ends in a spiral or canted state, 0.08 meV per spin below this order. In that state the Mn–Mn pairs at 9.28 Å that are parallel in this order have a mean cosine of −0.50, and the Mn–Mn pairs at 9.82 Å that are parallel in this order have a mean cosine of −0.04.", "In a classical Monte Carlo (UppASD) the cooled state orders at 0.06 K, against 0.20 K in mean field. Since that state isn't the collinear order that was calculated, neither of its temperatures is given as a value. Many other orders have almost the same energy, and the order in which the simulated sample began may only be frozen in, so the Monte Carlo's figure is an upper bound.", "The remaining notes are on the crystal's structure and ground state.", "The magnetic order is undecided, since the lowest states are too close to rank with confidence. The spins lie 9.3 Å or more apart and hardly couple, so they would be paramagnetic at all but the lowest temperatures.", "The gap depends on the order: in r²SCAN+U+rVV10 and on the same k-points, another state, with opposed spins and no net moment, has a gap that is 0.13 eV wider."]}, "run_times": {"this_property": ["r²SCAN+U+rVV10 single point, 6 runs (30 atoms, spin-polarised): from 16 s (16 k-points) to 28 s (15 k-points) on 16 vCPUs (Intel Xeon), summing to 2.3 min.", "UppASD, classical Heisenberg Monte Carlo temperature scan with the model's ground state (1 spin and 6 couplings per cell, supercells of some thousands of spins): 51 s on 16 vCPUs (AMD EPYC).", "Together these used 50 vCPU-minutes."]}}